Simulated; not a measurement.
{"formula": "CsRbS", "space_group": "P4/nmm", "property": "spin–orbit splittings at the band edges", "method": {"name": "r²SCAN with spin–orbit coupling", "program": "dft", "known_error": "In our tests on 11 semiconductors with no atom heavier than tellurium, r²SCAN's split-off energies were typically 5% under the measured ones (in Carrier and Wei, arXiv:cond-mat/0403409), while its gaps are usually too narrow, and its spin splittings have had only one test against measurement (Sakano et al., arXiv:1205.3005)."}, "notes": ["The bands, and so the gap, were made self-consistent with spin–orbit coupling, with no atom moved.", "The crystal has an inversion, which with time reversal keeps every level twofold, so no band's spins are split.", "The remaining notes are on the crystal's structure and ground state.", "The gap in r²SCAN+rVV10 is typically 20 to 30% too narrow, by our tests."], "caution": "The crystal's structure or ground state is in some doubt; see the notes after the results.", "structure": {"origin_choice": 2, "cell": {"a": 5.582, "c": 7.879}, "sites": [["Cs", "2a", 0.75, 0.25, 0], ["Rb", "2b", 0.75, 0.25, 0.5], ["S", "2c", 0.25, 0.25, 0.2642]], "relaxed_in": "r²SCAN+rVV10", "starting_structure": "a calculated one from the Open Quantum Materials Database"}, "values": {"r²SCAN_gap_without_the_coupling_eV": 2.4, "r²SCAN_gap_with_the_coupling_eV": 2.4, "valence_top_at": "M", "conduction_bottom_at": "Γ", "valence_spin_splitting_meV": 0, "valence_spin_splitting_coefficient_α_eV_Å": 0, "conduction_spin_splitting_meV": 0, "conduction_spin_splitting_coefficient_α_eV_Å": 0}, "ground_state": {"method": "r²SCAN+rVV10", "program": "dft", "energy_above_hull_meV_per_atom": 31, "magnetic_order": "none"}, "notes_on_the_results": {"notes": ["Without the coupling, neither edge is a threefold level that lies clear of the other bands, so no split-off energy is given.", "The remaining notes are on the crystal's structure and ground state.", "The crystal lies 31 meV per atom above another structure of this formula, one built by analogy with a form of CsTlS, in space group Pnma."]}, "run_times": {"this_property": ["r²SCAN single point, 2 runs (6 atoms): 4 s (36 k-points) and 6 s (150 k-points) on 4 vCPUs (Intel Xeon).", "r²SCAN single point with band energies, 2 runs (6 atoms, 36 k-points): 6 s (bands at 46 k-points) and 10 s (bands at 11 k-points) on 4 vCPUs (Intel Xeon).", "r²SCAN+SOC single point with band energies (6 atoms, 36 k-points, with a search for the band edges over many further k-points): 8 s on 16 vCPUs (Intel Xeon).", "Together these used 3.9 vCPU-minutes."]}}